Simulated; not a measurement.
{"series": "Permittivity and gap: rock-salt MgO with n times 1 Be for Mg, with its cations in a quasi-random order, as a (111) film at +1% biaxial strain", "what_changes": "the share", "about": "These values are gathered from the members' own records, and the series may have further members that aren't given here. A pair of members is compared in the methods that have both. The methods disagree on it if two put it in opposite orders, each by more than any stated margin, and it's otherwise too close to tell if one is within that margin. Signs are counted likewise. A percentage is null where the mean size is within the margin. Agreement between methods doesn't show that they're right.", "quantities": [{"quantity": "1000 over the static permittivity normal to the film", "methods_and_checks": [{"for": ["n = 0"], "about": "DFT in VASP at 0 K, in small ordered cells, from structures that the learned potential PET-MAD proposed. Each functional has its own relaxations. Of the checks against measurements that bear on such cells, r²SCAN+rVV10 passed 2 and missed 1, as the members' records say. Measured films of about Mg₁₃Be₃O₁₆ have a permittivity of 18 (Lee and others), nearly twice MgO's, which this method misses: r²SCAN+rVV10 gives about 9.6, against MgO's 9.5."}, {"for": ["n = 1 in 16 formula units, Mg₁₅BeO₁₆", "n = 2 in 16 formula units, Mg₁₄Be₂O₁₆", "n = 4 in 16 formula units, Mg₁₂Be₄O₁₆"], "about": "DFT in VASP at 0 K, in small ordered cells, from structures that the learned potential PET-MAD proposed. Each functional has its own relaxations. Of the checks against measurements that bear on such cells, r²SCAN+rVV10 passed 2 and missed 2, as the members' records say. It missed the check of changes with doping and alloying. A doped cell is one arrangement in one shape of cell, either of which can decide the sign of a change. Measured films of about Mg₁₃Be₃O₁₆ have a permittivity of 18 (Lee and others), nearly twice MgO's, which this method misses: r²SCAN+rVV10 gives about 9.6, against MgO's 9.5."}], "members": [{"member": "n = 0", "r²SCAN+rVV10": 101.2, "PBEsol": 94.3, "LDA": 101.4}, {"member": "n = 1 in 16 formula units, Mg₁₅BeO₁₆", "note": "By formal charges, its ions' shifts give a polarisation in µC/cm² of 12 in r²SCAN+rVV10, 11.8 in PBEsol and 11.3 in the LDA.", "r²SCAN+rVV10": 100.5, "PBEsol": 94.1, "LDA": 100.0}, {"member": "n = 2 in 16 formula units, Mg₁₄Be₂O₁₆", "note": "By formal charges, its ions' shifts give a polarisation in µC/cm² of 20.4 in r²SCAN+rVV10, 20 in PBEsol and 19.6 in the LDA.", "r²SCAN+rVV10": 102.3, "PBEsol": 96.1, "LDA": 102.1}, {"member": "n = 4 in 16 formula units, Mg₁₂Be₄O₁₆", "note": "As the cell repeats, its added Be atoms form endless rows of sites under 4 Å apart. By formal charges, its ions' shifts give a polarisation in µC/cm² of 53 in r²SCAN+rVV10, 52 in PBEsol and 51.3 in the LDA. Its own record lists a doubt.", "r²SCAN+rVV10": 107.4, "PBEsol": 101.6, "LDA": 107.4}], "agreement": {"margin": 0.8, "all methods": {"on_each_member's_sign": {"agree": 4, "disagree": 0}, "on_each_pair's_order": {"agree": 4, "disagree": 0, "too_close_to_tell": 2}}, "PBEsol against r²SCAN+rVV10": {"on_each_member's_sign": {"agree": 4, "disagree": 0}, "on_each_pair's_order": {"agree": 5, "disagree": 0, "too_close_to_tell": 1}, "mean_difference": -6.33, "mean_absolute_difference_as_percent_of_the_mean_size": 6.1, "mean_absolute_difference_in_changes_between_members_as_percent_of_their_mean_size": 16.1}, "LDA against r²SCAN+rVV10": {"on_each_member's_sign": {"agree": 4, "disagree": 0}, "on_each_pair's_order": {"agree": 4, "disagree": 0, "too_close_to_tell": 2}, "mean_difference": -0.125, "mean_absolute_difference_as_percent_of_the_mean_size": 0.2, "mean_absolute_difference_in_changes_between_members_as_percent_of_their_mean_size": 10.6}}}, {"quantity": "1000 over the mean static permittivity", "methods_and_checks": [{"for": ["n = 0"], "about": "DFT in VASP at 0 K, in small ordered cells, from structures that the learned potential PET-MAD proposed. Each functional has its own relaxations. Of the checks against measurements that bear on such cells, r²SCAN+rVV10 passed 2 and missed 1, as the members' records say. Measured films of about Mg₁₃Be₃O₁₆ have a permittivity of 18 (Lee and others), nearly twice MgO's, which this method misses: r²SCAN+rVV10 gives about 9.6, against MgO's 9.5."}, {"for": ["n = 1 in 16 formula units, Mg₁₅BeO₁₆", "n = 2 in 16 formula units, Mg₁₄Be₂O₁₆", "n = 4 in 16 formula units, Mg₁₂Be₄O₁₆"], "about": "DFT in VASP at 0 K, in small ordered cells, from structures that the learned potential PET-MAD proposed. Each functional has its own relaxations. Of the checks against measurements that bear on such cells, r²SCAN+rVV10 passed 2 and missed 2, as the members' records say. It missed the check of changes with doping and alloying. A doped cell is one arrangement in one shape of cell, either of which can decide the sign of a change. Measured films of about Mg₁₃Be₃O₁₆ have a permittivity of 18 (Lee and others), nearly twice MgO's, which this method misses: r²SCAN+rVV10 gives about 9.6, against MgO's 9.5."}], "members": [{"member": "n = 0", "r²SCAN+rVV10": 100.9, "PBEsol": 94.0, "LDA": 101.2}, {"member": "n = 1 in 16 formula units, Mg₁₅BeO₁₆", "note": "By formal charges, its ions' shifts give a polarisation in µC/cm² of 12 in r²SCAN+rVV10, 11.8 in PBEsol and 11.3 in the LDA.", "r²SCAN+rVV10": 99.2, "PBEsol": 92.8, "LDA": 98.5}, {"member": "n = 2 in 16 formula units, Mg₁₄Be₂O₁₆", "note": "By formal charges, its ions' shifts give a polarisation in µC/cm² of 20.4 in r²SCAN+rVV10, 20 in PBEsol and 19.6 in the LDA.", "r²SCAN+rVV10": 100.3, "PBEsol": 94.1, "LDA": 99.7}, {"member": "n = 4 in 16 formula units, Mg₁₂Be₄O₁₆", "note": "As the cell repeats, its added Be atoms form endless rows of sites under 4 Å apart. By formal charges, its ions' shifts give a polarisation in µC/cm² of 53 in r²SCAN+rVV10, 52 in PBEsol and 51.3 in the LDA. Its own record lists a doubt.", "r²SCAN+rVV10": 101.7, "PBEsol": 95.7, "LDA": 100.5}], "agreement": {"margin": 0.8, "all methods": {"on_each_member's_sign": {"agree": 4, "disagree": 0}, "on_each_pair's_order": {"agree": 3, "disagree": 0, "too_close_to_tell": 3}}, "PBEsol against r²SCAN+rVV10": {"on_each_member's_sign": {"agree": 4, "disagree": 0}, "on_each_pair's_order": {"agree": 4, "disagree": 0, "too_close_to_tell": 2}, "mean_difference": -6.38, "mean_absolute_difference_as_percent_of_the_mean_size": 6.3, "mean_absolute_difference_in_changes_between_members_as_percent_of_their_mean_size": 35.8}, "LDA against r²SCAN+rVV10": {"on_each_member's_sign": {"agree": 4, "disagree": 0}, "on_each_pair's_order": {"agree": 3, "disagree": 0, "too_close_to_tell": 3}, "mean_difference": -0.55, "mean_absolute_difference_as_percent_of_the_mean_size": 0.7, "mean_absolute_difference_in_changes_between_members_as_percent_of_their_mean_size": 56.8}}}, {"quantity": "the permittivity between fields of ±1 MV/cm normal to the film", "methods_and_checks": [{"for": ["n = 0"], "about": "DFT in VASP at 0 K, in small ordered cells, from structures that the learned potential PET-MAD proposed. Each functional has its own relaxations. For such cells it has no check against measurements."}, {"for": ["n = 1 in 16 formula units, Mg₁₅BeO₁₆", "n = 2 in 16 formula units, Mg₁₄Be₂O₁₆", "n = 4 in 16 formula units, Mg₁₂Be₄O₁₆"], "about": "DFT in VASP at 0 K, in small ordered cells, from structures that the learned potential PET-MAD proposed. Each functional has its own relaxations. For such cells it has no check against measurements. A doped cell is one arrangement in one shape of cell, either of which can decide the sign of a change."}], "members": [{"member": "n = 0", "r²SCAN+rVV10": 9.9, "PBEsol": 10.6, "LDA": 9.82}, {"member": "n = 1 in 16 formula units, Mg₁₅BeO₁₆", "r²SCAN+rVV10": 9.95, "PBEsol": 10.6, "LDA": 10.0}, {"member": "n = 2 in 16 formula units, Mg₁₄Be₂O₁₆", "r²SCAN+rVV10": 9.77, "PBEsol": 10.4, "LDA": 9.8}, {"member": "n = 4 in 16 formula units, Mg₁₂Be₄O₁₆", "note": "As the cell repeats, its added Be atoms form endless rows of sites under 4 Å apart. Its own record lists a doubt.", "r²SCAN+rVV10": 9.31, "PBEsol": 9.84, "LDA": 9.32}], "agreement": {"margin": 0.3, "all methods": {"on_each_member's_sign": {"agree": 4, "disagree": 0}, "on_each_pair's_order": {"agree": 3, "disagree": 0, "too_close_to_tell": 3}}, "PBEsol against r²SCAN+rVV10": {"on_each_member's_sign": {"agree": 4, "disagree": 0}, "on_each_pair's_order": {"agree": 3, "disagree": 0, "too_close_to_tell": 3}, "mean_difference": 0.627, "mean_absolute_difference_as_percent_of_the_mean_size": 6.4, "mean_absolute_difference_in_changes_between_members_as_percent_of_their_mean_size": 25.9}, "LDA against r²SCAN+rVV10": {"on_each_member's_sign": {"agree": 4, "disagree": 0}, "on_each_pair's_order": {"agree": 3, "disagree": 0, "too_close_to_tell": 3}, "mean_difference": 0.0025, "mean_absolute_difference_as_percent_of_the_mean_size": 0.4, "mean_absolute_difference_in_changes_between_members_as_percent_of_their_mean_size": 20.0}}}, {"quantity": "the gap, in eV", "methods_and_checks": [{"for": ["n = 0"], "about": "DFT in VASP at 0 K, in small ordered cells, from structures that the learned potential PET-MAD proposed. Each functional has its own relaxations, but for the hybrids and any G₀W₀, which are on the r²SCAN+rVV10 structures. Of the checks against measurements that bear on such cells, HSE06 passed 1 and missed none, as the members' records say."}, {"for": ["n = 1 in 16 formula units, Mg₁₅BeO₁₆", "n = 2 in 16 formula units, Mg₁₄Be₂O₁₆", "n = 4 in 16 formula units, Mg₁₂Be₄O₁₆"], "about": "DFT in VASP at 0 K, in small ordered cells, from structures that the learned potential PET-MAD proposed. Each functional has its own relaxations, but for the hybrids and any G₀W₀, which are on the r²SCAN+rVV10 structures. Of the checks against measurements that bear on such cells, HSE06 passed 1 and missed none, as the members' records say. A doped cell is one arrangement in one shape of cell, either of which can decide the sign of a change."}], "members": [{"member": "n = 0", "r²SCAN+rVV10": 5.51, "PBEsol": 4.42, "LDA": 4.81, "HSE06": 6.42, "dielectric-dependent hybrid": 7.84, "G₀W₀": 7.53}, {"member": "n = 1 in 16 formula units, Mg₁₅BeO₁₆", "r²SCAN+rVV10": 5.37, "PBEsol": 4.32, "LDA": 4.71, "HSE06": 6.29, "dielectric-dependent hybrid": 7.68}, {"member": "n = 2 in 16 formula units, Mg₁₄Be₂O₁₆", "r²SCAN+rVV10": 5.33, "PBEsol": 4.3, "LDA": 4.67, "HSE06": 6.26, "dielectric-dependent hybrid": 7.65}, {"member": "n = 4 in 16 formula units, Mg₁₂Be₄O₁₆", "note": "As the cell repeats, its added Be atoms form endless rows of sites under 4 Å apart. Its own record lists a doubt.", "r²SCAN+rVV10": 5.39, "PBEsol": 4.39, "LDA": 4.73, "HSE06": 6.36, "dielectric-dependent hybrid": 7.77}], "agreement": {"margin": 0.02, "all methods": {"on_each_member's_sign": {"agree": 4, "disagree": 0}, "on_each_pair's_order": {"agree": 4, "disagree": 0, "too_close_to_tell": 2}}, "PBEsol against r²SCAN+rVV10": {"on_each_member's_sign": {"agree": 4, "disagree": 0}, "on_each_pair's_order": {"agree": 4, "disagree": 0, "too_close_to_tell": 2}, "mean_difference": -1.04, "mean_absolute_difference_as_percent_of_the_mean_size": 19.3, "mean_absolute_difference_in_changes_between_members_as_percent_of_their_mean_size": 51.8}, "LDA against r²SCAN+rVV10": {"on_each_member's_sign": {"agree": 4, "disagree": 0}, "on_each_pair's_order": {"agree": 5, "disagree": 0, "too_close_to_tell": 1}, "mean_difference": -0.67, "mean_absolute_difference_as_percent_of_the_mean_size": 12.4, "mean_absolute_difference_in_changes_between_members_as_percent_of_their_mean_size": 21.4}, "HSE06 against r²SCAN+rVV10": {"on_each_member's_sign": {"agree": 4, "disagree": 0}, "on_each_pair's_order": {"agree": 5, "disagree": 0, "too_close_to_tell": 1}, "mean_difference": 0.933, "mean_absolute_difference_as_percent_of_the_mean_size": 17.3, "mean_absolute_difference_in_changes_between_members_as_percent_of_their_mean_size": 33.9}, "dielectric-dependent hybrid against r²SCAN+rVV10": {"on_each_member's_sign": {"agree": 4, "disagree": 0}, "on_each_pair's_order": {"agree": 5, "disagree": 0, "too_close_to_tell": 1}, "mean_difference": 2.33, "mean_absolute_difference_as_percent_of_the_mean_size": 43.2, "mean_absolute_difference_in_changes_between_members_as_percent_of_their_mean_size": 39.3}}}]}